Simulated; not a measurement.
{"formula": "Ag2O3", "space_group": "Fdd2", "property": "effective masses", "method": {"name": "r²SCAN without spin–orbit coupling or phonons, as the bare bands' conductivity masses, averaged over each edge's carriers at 300 K", "program": "The DFT code and BoltzTraP2 26.3.1"}, "notes": ["A carrier's mass is the harmonic mean over directions.", "The distance to the next band is the least at one k-point, among the states within 0.1 eV of the edge.", "Coordinates of k are in the reciprocal axes of the conventional cell.", "The remaining notes are on the crystal's structure and ground state.", "In our tests on oxides and fluorides of Cu or Ag that is beyond divalent, the gap in r²SCAN was typically 45 to 65% narrower than HSE06's, which may itself be too wide."], "caution": "Some of these results are doubtful; see the notes after them.", "values": {"electron_mass_mₑ": 1.0, "electron_masses_by_direction_mₑ": {"along c": 0.84, "along a": 0.85, "along b": 1.6}, "electron_density_of_states_mass_mₑ": 2.4, "effective_density_of_conduction_states_at_300_K_per_cm3": 9.4e+19, "conduction_bottom_at": "near k = (1, 0.63, 0.25)", "distance_to_the_next_conduction_band_eV": 0.43, "hole_mass_mₑ": 4.1, "hole_masses_by_direction_mₑ": {"along a": 3.4, "along c": 4.7, "along b": 4.7}, "hole_density_of_states_mass_mₑ": 6.2, "effective_density_of_valence_states_at_300_K_per_cm3": 3.8e+20, "valence_top_at": "near k = (0, 0, 0.37)", "distance_to_the_next_valence_band_eV": 0.04}, "structure": {"cell": {"a": 10.497, "b": 12.904, "c": 3.694}, "sites": [["Ag", "16b", 0.1175, 0.2035, 0], ["O", "8a", 0, 0, 0.0864], ["O", "16b", 0.0173, 0.3323, 0.1198]], "relaxed_in": "r²SCAN", "starting_structure": "a measured one from the Crystallography Open Database"}, "ground_state": {"method": "r²SCAN", "program": "dft", "energy_above_hull_meV_per_atom": 86, "magnetic_order": "none"}, "notes_on_the_results": {"notes": ["HSE06 puts the valence top near k = (0.43, 0, 0), so the holes' masses may differ from these.", "The gap of these bands, 0.71 eV, is well under HSE06's with spin–orbit coupling, 1.74, so their edges may be other states than the real ones, or have other shapes."], "on_the_method": {"known_error": "We have no test on bands as narrow as its holes', whose masses depend strongly on the functional, and whose real carriers often hop as small polarons."}}, "run_times": {"this_property": ["r²SCAN single point with band energies, 2 runs (10 atoms, 192 k-points): 10 s (bands at 2 k-points) and 22 s (bands at 121 k-points) on 4 vCPUs (AMD EPYC).", "r²SCAN single point with band energies, 4 runs (10 atoms, 192 k-points): from 21 s (bands at 282 k-points) to 25 s (bands at 320 k-points) on 16 vCPUs (Intel Xeon), summing to 94 s.", "BoltzTraP2, band interpolation and Boltzmann transport (10 atoms, 6 bands, 610 irreducible k-points): 10 s on 4 vCPUs (AMD EPYC).", "Together these used 28 vCPU-minutes."]}}